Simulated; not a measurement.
{"formula": "Hf5VFe4", "space_group": "P4/mmm", "property": "magnetocrystalline anisotropy and orbital moments", "method": {"name": "r²SCAN with spin–orbit coupling, in the projected form, by second variation, summed by tetrahedra", "program": "dft", "known_error": "On 20 ferromagnetic metals in our tests, given their measured structures and orders, it had the measured easy direction for 16 and the anisotropy constant within a factor of two for 10, but another order can reverse its sign. r²SCAN has no unique form for spins that can tilt. On 60 random magnets with small cells, in the DFT code but with smearing, older PAW data and coarser k-meshes, the spin–orbit part in its multicollinear form, which we trust less, differed from the projected form's by a median of 21%, and had the other sign for 6. In the projected form, second variation came within 10% of self-consistent runs for 56 of the 58 of those that had both."}, "notes": ["In the calculated order, spins are opposed in all of the Fe1–Fe2 pairs at 3.11 Å and in none of the Fe1–Fe1 pairs at 3.18 Å. An element's sites are numbered as they come in the structure. The real crystal's pattern can be another.", "With so heavy an element, second variation can be a third off a self-consistent result.", "The anisotropy is for 0 K, and includes the dipolar energy. We haven't tested the orbital moments against measurements.", "The remaining notes are on the crystal's structure and ground state.", "r²SCAN puts the magnetic metals Cr, Fe and Co too low in energy beside many of their compounds, so one that has been made can seem unstable, most of all where that element is among its competing phases.", "r²SCAN can give a metal moments that are too large, or that the real one lacks, and can choose the wrong order."], "structure": {"cell": {"a": 3.18, "c": 15.897}, "sites": [["Hf", "1a", 0, 0, 0], ["Hf", "2g", 0, 0, 0.1943], ["Hf", "2g", 0, 0, 0.3885], ["V", "1d", 0.5, 0.5, 0.5], ["Fe", "2h", 0.5, 0.5, 0.0979], ["Fe", "2h", 0.5, 0.5, 0.2938]], "relaxed_in": "r²SCAN", "starting_structure": "a calculated one from the Alexandria database"}, "values": {"anisotropy_constant_MJ_per_m3": -0.06, "anisotropy_energy_meV_per_magnetic_atom": -0.012, "easy_plane_at_right_angles_to": "c", "direction_is_clear_of_the_k_point_error": false, "orbital_moments_μB": {"spins along c": {"Hf1": -0.026, "Hf3": -0.021, "V": -0.086, "Fe1": 0.011, "Fe2": 0.015}, "spins along [110]": {"Hf1": -0.025, "Hf3": -0.016, "V": -0.102, "Fe1": 0.008, "Fe2": 0.012}}}, "ground_state": {"method": "r²SCAN", "program": "dft", "energy_above_hull_meV_per_atom": 51, "magnetic_order": "ferrimagnetic"}, "notes_on_the_results": {"notes": ["Spin–orbit coupling is added to the collinear state by second variation. In r²SCAN the spin moments within atomic spheres are Hf1 0.26; Hf3 −0.16; V 2.24 and −2.36; Fe1 −0.97 and −1.03; Fe2 1.20 and 1.08 μB. The magnetic atoms are taken to be those of V, Fe1 and Fe2.", "The spins come out lying in the plane at right angles to c. Along c they cost 0.0120 meV per magnetic atom more, so K = −0.060 MJ/m³, to within about 0.155 from the k-points and how they are summed. K is too near its error, so which direction is easier isn't settled.", "In meV per magnetic atom, the energy along [110] less that along c is made of +0.049 from spin–orbit coupling in second variation with smearing, −0.062 from removing the smearing and +0.001 from the dipolar fields between the atoms (without a sample's shape). Half the change in each element's spin–orbit energy is Hf +0.023, V −0.009, Fe +0.049. That splits what two elements cause together equally between them, and would add up to the first part if second order were exact. The shares leave out what removing the smearing adds, so they are at best a rough guide to which element causes the anisotropy.", "Orbital moments are means over a site's atoms, projected on orthogonalised (Löwdin) atomic orbitals, in second variation, and positive where parallel to the atom's spin.", "The dipolar part is summed over the spin density of the run without spin–orbit coupling. It leaves out each atom's field on itself, taking an atom to be all the points that lie nearest to it. With touching spheres as the atoms, it would be +0.0017 meV per magnetic atom, in place of +0.0009.", "In its projected form, r²SCAN sees the spin density only along the direction that is being tested, so a tilt of the spins away from that direction has no exchange field.", "The finest k-mesh has 3,888 points. The directions' energies are summed on it by tetrahedra, which have no smearing but converge more slowly with the k-mesh. The density, the spin and orbital moments and the elements' shares have a Gaussian smearing of 0.1 eV. The PAW data and the cutoff, of 561 eV, are the defaults of the DFT code."]}, "run_times": {"this_property": ["r²SCAN single point (20 atoms, 144 k-points, spin-polarised): 2.6 min on 8 vCPUs (Intel Xeon).", "NumPy and SciPy, dipolar sum over the spin density: 22 s on 8 vCPUs (Intel Xeon).", "r²SCAN single point with force-theorem magnetic anisotropy, continued from the converged state, 2 runs (20 atoms, 144 k-points, spin-polarised): 16 min (1,152-point k-mesh for the non-self-consistent bands) and 36 min (3,888-point k-mesh for the non-self-consistent bands) on 8 vCPUs (Intel Xeon).", "Together these used 7.3 vCPU-hours."]}}